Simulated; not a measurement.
{"formula": "CoBO3", "space_group": "R-3c", "property": "point defect", "of": {"defect": "S on O's site"}, "method": {"name": "r²SCAN supercell at one k-point, searched from several starting structures in PBEsol, corrected for its size, and set against HSE06's band edges", "program": "VASP 6.6.1, with our DFT code for the band edges and the permittivity, our DFT code for the search for higher spins, and pydefect 0.10.1 for the correction"}, "notes": ["The remaining notes are on the crystal's structure and ground state.", "The gap in r²SCAN is typically 20 to 30% too narrow, by our tests."], "caution": "Some of these results are doubtful; see the notes after them.", "values": {"host_band_gap_eV": 3.27, "stable_charges": null, "transition_levels": [{"charges": "+2/+1", "above_valence_band_eV": null, "below_conduction_band_eV": null}, {"charges": "+1/0", "above_valence_band_eV": null, "below_conduction_band_eV": null}], "formation_energy_with_fermi_level_at_valence_band_top_eV": {"+2": null, "+1": null, "0": 7.45}, "formation_energy_with_fermi_level_in_mid_gap_eV": null, "growth_for_these_energies": {"chemical_potentials_from_elements_at_0_K_eV": {"S": -3.19, "O": -0.78}, "in_equilibrium_with": ["the phases into which the crystal would decompose, in its place", "solid Co₂O₃ (structure by analogy)", "solid Co₃O₄ from the Materials Project", "solid CoSO₄ from the Materials Project"]}, "unpaired_electrons": {"+2": null, "+1": 1, "0": 0}}, "structure": {"cell": {"a": 4.448, "c": 13.652}, "sites": [["Co", "6b", 0, 0, 0], ["B", "6a", 0, 0, 0.25], ["O", "18e", 0.3086, 0, 0.25]], "relaxed_in": "r²SCAN", "starting_structure": "a calculated one from the Open Quantum Materials Database"}, "ground_state": {"method": "r²SCAN", "program": "our DFT code", "energy_above_hull_meV_per_atom": 42, "magnetic_order": "none"}, "notes_on_the_results": {"notes": ["Charges from +2 to −2 were calculated, in a supercell of 110 atoms whose images lie 9.5 Å apart. There, at one mean-value k-point, away from Γ, VASP relaxed 16 defect structures with PBEsol, and then, with r²SCAN, the best at each charge that the defect held. A relaxation stops, often at its first step in the second functional, once it is predicted to gain under 4 meV more in the first or 8 meV in the second, and that gain is counted. One that runs out of steps may have up to 50 meV left. The size correction (after Kumagai and Oba) uses a static permittivity of 8.8.", "Aligned by the mean electrostatic potential, HSE06's valence-band top lies 1.38 eV below r²SCAN's, and its conduction-band bottom 0.75 eV above r²SCAN's, whose gap is 1.14 eV with the supercell's settings. Unless it is said below, a deep level stays put while those edges move, so its depth changes by that edge's shift.", "At a charge of 0, it has 1 B at 1.74 Å and 2 Co at 2.03 Å, where O had 1 B at 1.37 Å and 2 Co at 1.92 Å. At a charge of +1, with one unpaired electron and 39% of the atoms' spin on one S, it has 1 B at 1.78 Å and 2 Co at 2.02 Å, where O had 1 B at 1.37 Å and 2 Co at 1.92 Å. At a charge of +2, it has 1 B at 1.80 Å and 2 Co at 2.01 Å, where O had 1 B at 1.37 Å and 2 Co at 1.92 Å.", "By these energies the crystal can't form from O₂ at 1000 K and 1 bar (−1.10 eV for O), so, of the growths that its competing phases allow, the one that needs the least of that gas is taken, whether or not it is the best. These energies put the crystal 42 meV per atom above its competing phases of other formulas, so it is taken as level with them, which narrows the chemical potentials' range or fixes them.", "Where a closed shell's last filled and first empty orbitals lay close in energy and were at least partly localised, our DFT code relaxed it in r²SCAN both without spin and as a triplet. For the charge of +2, where they lay 0.15 eV apart, the triplet puts a hole into the valence band, and so isn't counted as a state of the defect; its total energy is 0.42 eV lower than the closed shell's. With the true, wider gap the defect might hold such a triplet, so the spin at +2 is unsure in r²SCAN. No state with opposed spins and no net moment was sought.", "For the charge of +2 the higher spin is passed over only for how its spread carriers are counted. With the true, wider gap the defect might hold them otherwise than in r²SCAN, and that spin might then be the lower. So the energy at a charge of +2 turns on that, and isn't settled. That leaves the list of stable charges and the level (+2/+1) unsettled.", "The following capture's numbers are only for information, and aren't settled, since the energy of one of its two charges isn't. At a charge of 0 the defect can capture a hole from the valence-band top, which frees 1.79 eV. The atoms then move, by 1.1 amu^½ Å in mass-weighted distance, and give 0.28 eV to phonons, so the emission peaks at 1.50 eV. Of that relaxation, 0.05 eV is the correction for the cell's size, mostly for the ions' polarisation beyond it. The motion and its forces are only those within the cell. By the forces that set off that motion, the phonons' mean energy is 75 meV. That makes the band 0.34 eV wide at half its height in the cold, and 0.36 eV at 300 K. The classical barrier to capture and the Huang–Rhys factor are too sensitive to the small forces that were left on the initial structure to be given. Any error in HSE06's gap passes into these energies. Stiff modes rule the phonons' mean energy, so a Huang–Rhys factor made from it would be a lower bound. In our tests in GaN, this method's emission peaks were 0.15 to 0.9 eV too low.", "This method gives each carrier all of its band edge's move from r²SCAN to HSE06, or none of it, though a carrier may really take a part. Carriers that several atoms near the defect share are given none, which may leave the calculated state too low at a charge of +2 and +1. So the energy at a charge of +2 or +1 turns on that, and isn't settled. That leaves the list of stable charges and the levels (+2/+1) and (+1/0) unsettled.", "These numbers aren't settled, and are only for information. The charges that came out stable are +2, +1 and 0. With the Fermi level at the valence-band top, the formation energy came out at 4.89 eV at a charge of +2 and 5.66 eV at +1. Counted from the valence-band top, the runs put the level (+2/+1) at 0.77 eV and the level (+1/0) at 1.78 eV. In mid-gap the formation energy came out at 7.30 eV.", "The supercell's shape and volume were held, and the strain around this S reaches its images, so the formation energies may be too high or too low.", "An electron that might trap itself beside it wasn't sought. Only the nearest neighbours are listed, so longer bonds may be left out. The host's Co may turn high-spin beside a defect, which wasn't sought, so lower states may have been missed. HSE06 may make the gap of a non-magnetic compound of Co far too wide, as it does pyrite's by over 1 eV, so levels may lie nearer one edge or both than is given. The edges' error also passes into the formation energies of charged states, and of those with a shallow or localised carrier."], "on_the_method": {"known_error": "This sort of defect wasn't checked systematically, but donors' levels deeper than 0.1 eV were 0.4 eV from measured ones on average, and anion vacancies' 0.6 eV; formation energies were 0.5 eV off for Schottky and Frenkel pairs, nearly all in halides, and a like calculation of neutral oxygen vacancies was 0.8 eV off."}}, "run_times": {"this_property": ["Our DFT code, r²SCAN single point (10 atoms, 100 k-points): 5 s on 4 vCPUs (Intel Xeon).", "Our DFT code, HSE06 single point with band energies (10 atoms, 200 k-points, bands at 2 k-points): 50 s on 16 vCPUs (Intel Xeon).", "Our DFT code, r²SCAN single point with band energies (10 atoms, 245 k-points, bands at 4 k-points): 5 s on 4 vCPUs (Intel Xeon).", "Our DFT code, r²SCAN DFPT Γ-point phonons, permittivity and Born charges with their ground state (10 atoms, 320 k-points, further k-points of its own for the field's response): 26 s on 16 vCPUs (Intel Xeon).", "pydefect, finite-size charge corrections, 26 runs: 2 to 4 s each on 4 vCPUs (AMD EPYC), summing to 71 s.", "Our DFT code, r²SCAN relaxation of a supercell's atoms, to compare its spins, 2 runs (110 atoms, 1 k-point): 3.2 min (2 steps) and 33 min (spin-polarised, 3 steps) on 4 vCPUs (Intel Xeon).", "Its runs, timed or not, include those on the perfect crystal, and any on an element, but not those behind its hull of competing phases."]}}